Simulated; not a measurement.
{"formula": "RbWO(P2O7)", "space_group": "P2_1/c", "property": "electric field gradients and quadrupole couplings", "method": {"name": "r²SCAN+U (U = 3 eV on W)", "program": "dft", "known_error": "In our tests on 74 crystals, none a known magnet or with a U, 83 quadrupole couplings lay typically 10% from the measured ones, but small ones can be far off, and in four salts with nearly degenerate d orbitals Fe's Mössbauer splittings were mostly 1.6 to 3 times too large."}, "notes": ["The gradients are for atoms at rest. Vzz is the tensor's principal value of largest size. A coupling is the size of eQVzz/h, for the isotope's tabulated quadrupole moment Q (Stone, IAEA, INDC(NDS)-0833, 2021). A site's number counts its element's sites in the structure's order.", "Spin–orbit coupling is left out, which can move the gradients at and beside W. In our tests it moved some heavy elements' by next to nothing, and Bi's in Bi₂Se₃ by over half.", "We haven't compared a gradient at W with measurement, so the known error doesn't cover it.", "The gradients are those of the magnetic state, whose order, uneven filling of the orbitals or slight distortion can give a site a gradient or an asymmetry that the structure's symmetry forbids. Where it makes a site's atoms differ, the largest is given. An NQR line leaves out the hyperfine field of that order, which would split it.", "The remaining notes are on the crystal's structure and ground state.", "The gap in r²SCAN+U may be too narrow, but a U on Mo or W can also open a gap in a crystal that is really a metal.", "The magnetic orders were compared without spin–orbit coupling, which is strong on W, and can change which is lowest.", "r²SCAN+U can choose the wrong magnetic order, or give one to a crystal that really has none.", "A U can give moments to a compound with one d electron that really has none, as it does the metal SrVO₃, and VO₂, whose ions really pair."], "caution": "Some of these results are doubtful; see the notes after them.", "structure": {"cell": {"a": 5.105, "b": 11.981, "c": 12.77, "beta": 112.93}, "sites": [["Rb", "4e", 0.2041, 0.1229, 0.4646], ["W", "4e", 0.4142, 0.1059, 0.174], ["P", "4e", 0.1023, 0.7064, 0.8336], ["P", "4e", 0.1189, 0.0721, 0.8744], ["O", "4e", 0.0625, 0.2012, 0.1363], ["O", "4e", 0.0838, 0.1833, 0.8002], ["O", "4e", 0.1421, 0.6031, 0.9018], ["O", "4e", 0.1796, 0.5366, 0.639], ["O", "4e", 0.252, 0.5158, 0.3255], ["O", "4e", 0.2993, 0.1098, 0.9929], ["O", "4e", 0.3863, 0.7483, 0.3359], ["O", "4e", 0.4832, 0.6023, 0.1819]], "relaxed_in": "r²SCAN+U (U = 3 eV on W)", "starting_structure": "a calculated one from the Materials Project"}, "values": {"sites": {"Rb": {"Vzz_1e21_V_per_m2": 3.88, "asymmetry": 0.45, "Vzz_axis": "at 76° to its shortest bond (to O)", "isotope": "87Rb", "quadrupole_coupling_size_MHz": 12.5, "highest_NQR_line_MHz": 6.47}, "W": {"Vzz_1e21_V_per_m2": -3.64, "asymmetry": 0.71}, "P1": {"Vzz_1e21_V_per_m2": -5.63, "asymmetry": 0.97}, "P2": {"Vzz_1e21_V_per_m2": 4.22, "asymmetry": 0.4}, "O1": {"Vzz_1e21_V_per_m2": 11.4, "asymmetry": 0.25, "isotope": "17O", "quadrupole_coupling_size_MHz": 7.04, "highest_NQR_line_MHz": 2.09}, "O2": {"Vzz_1e21_V_per_m2": 13.1, "asymmetry": 0.47, "isotope": "17O", "quadrupole_coupling_size_MHz": 8.09, "highest_NQR_line_MHz": 2.33}, "O3": {"Vzz_1e21_V_per_m2": 7.62, "asymmetry": 0.11, "isotope": "17O", "quadrupole_coupling_size_MHz": 4.72, "highest_NQR_line_MHz": 1.41}, "O4": {"Vzz_1e21_V_per_m2": 10.5, "asymmetry": 0.14, "isotope": "17O", "quadrupole_coupling_size_MHz": 6.5, "highest_NQR_line_MHz": 1.94}, "O5": {"Vzz_1e21_V_per_m2": 11.3, "asymmetry": 0.18, "isotope": "17O", "quadrupole_coupling_size_MHz": 7.0, "highest_NQR_line_MHz": 2.09}, "O6": {"Vzz_1e21_V_per_m2": 9.84, "asymmetry": 0.07, "isotope": "17O", "quadrupole_coupling_size_MHz": 6.09, "highest_NQR_line_MHz": 1.83}, "O7": {"Vzz_1e21_V_per_m2": 10.7, "asymmetry": 0.1, "isotope": "17O", "quadrupole_coupling_size_MHz": 6.62, "highest_NQR_line_MHz": 1.98}, "O8": {"Vzz_1e21_V_per_m2": -4.55, "asymmetry": 0.13, "isotope": "17O", "quadrupole_coupling_size_MHz": 2.82, "highest_NQR_line_MHz": 0.842}}}, "ground_state": {"method": "r²SCAN+U", "program": "dft", "energy_above_hull_meV_per_atom": 0, "magnetic_order": "ferromagnetic", "kind_of_order_is_decided_in_this_method": false}, "notes_on_the_results": {"notes": ["Where the asymmetry is near 1, Vzz's sign and axis say little.", "The remaining notes are on the crystal's structure and ground state.", "The magnetic order is undecided, since the lowest states are too close to rank with confidence.", "The gap depends on the order: in r²SCAN+U and on the same k-points, another state, with opposed spins and no net moment, has a gap that is 0.27 eV wider.", "The electrons with a U may settle in several states, and this is the lowest that a search found in this cell."]}, "run_times": {"this_property": ["r²SCAN+U single point with electric field gradients (48 atoms, 72 k-points, spin-polarised): 87 s on 16 vCPUs (AMD EPYC)."]}}